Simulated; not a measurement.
{"formula": "LiAg5F6", "space_group": "C2/m", "property": "relaxed structure and formation energy", "method": {"name": "r²SCAN", "program": "dft", "known_error": "On oxides and halides in our tests, it missed measured formation enthalpies by 0.07 eV per atom and volumes by 1% on average. Its competing phases and elements may have used any of our builds. Put on one zero, their energies agreed within 0.13 meV per atom in nine of ten, but about one magnetic run in fifty ended in another state."}, "notes": ["A learned potential took the relaxation's first steps, and DFT finished it. No distortion of lower symmetry was looked for, except any that an order of spins or orbitals brings, so the crystal may be unstable against one.", "The hull is built from a list of measured and predicted phases of these elements, in the same method. Most of those were relaxed by a learned potential and then loosely by DFT, which in a few left the potential's cell as it was.", "In our tests the cohesive energies of 22 transition metals missed by 0.4 eV per atom on average, and a compound carries its elements' errors in proportion.", "A label such as Ag1 counts that element's sites, in the structure's order.", "The formation energy is relative to bcc Li, fcc Ag and F₂ molecules.", "Our list of phases has no other structure of this formula, so none was compared.", "r²SCAN puts Cu's and Ag's filled d levels too high, so such a compound's gap is typically 1 to 2 eV too narrow, and can close."], "caution": "Some of these results are doubtful; see the notes after them.", "values": {"formation_energy_eV_per_atom": -1.466, "energy_above_hull_meV_per_atom": 28, "cohesive_energy_eV_per_atom": 3.23, "band_gap_eV": 0.38, "gap_is_direct": false, "least_direct_gap_eV": 0.39, "density_g_per_cm3": 6.88, "volume_Å3_per_atom": 13.28, "magnetic_order": "none", "dimensions_of_bonding": 3, "is_polar": false, "nearest_neighbours_Å": {"Li–F": 2.04, "Ag–F": 2.42}, "neighbours": {"Li": "6 F (4 at 2.04 and 2 at 2.09 Å) [LiF₆ octahedron]", "Ag1": "6 F (4 at 2.43 and 2 at 2.72 Å) and 6 Ag (2 at 3.01 and 4 at 3.15 Å) [AgF₆ octahedron, uneven bonds, angles 71 to 109°]", "Ag2": "6 F (2 at 2.43, 2 at 2.45 and 2 at 2.46 Å) and 5 Ag (1 at 2.95, 2 at 3.15 and 2 at 3.17 Å) [AgF₆ octahedron, angles 72 to 106°]", "Ag3": "6 F (2 at 2.42, 2 at 2.43 and 2 at 2.53 Å) and 3 Ag (1 at 3.01 and 2 at 3.17 Å) [AgF₆ octahedron, angles 75 to 102°]", "F1": "1 Li at 2.09 Å and 5 Ag (4 at 2.43 and 1 at 2.72 Å)", "F2": "1 Li at 2.04 Å and 5 Ag at 2.42 to 2.53 Å"}, "shortest_distances_of_other_pairs_Å": {"Li–Ag": 3.35}, "lowest_mixture_of_other_formulas": [{"formula": "AgF", "space_group": "P6_3/mmc", "share_of_atoms": 0.833, "formation_energy_eV_per_atom": -1.159, "structure_is_from": "our own calculations"}, {"formula": "LiF", "space_group": "Fm-3m", "share_of_atoms": 0.167, "formation_energy_eV_per_atom": -3.171, "structure_is_from": "the Materials Project"}], "energy_above_that_mixture_meV_per_atom": 28}, "structure": {"cell": {"a": 6.212, "b": 9.752, "c": 5.561, "beta": 108.92}, "sites": [["Li", "2a", 0, 0, 0], ["Ag", "2d", 0, 0.5, 0.5], ["Ag", "4g", 0, 0.3485, 0], ["Ag", "4h", 0, 0.1917, 0.5], ["F", "4i", 0.1957, 0, 0.7577], ["F", "8j", 0.2122, 0.1453, 0.2139]], "relaxed_in": "r²SCAN", "before_relaxation": {"source": "a calculated one from the Alexandria database", "space_group": "C2/m", "cell": {"a": 6.292, "b": 10.068, "c": 5.79, "beta": 110.79}, "sites": [["Li", "2a", 0, 0, 0], ["Ag", "2d", 0, 0.5, 0.5], ["Ag", "4g", 0, 0.3429, 0], ["Ag", "4h", 0, 0.1847, 0.5], ["F", "4i", 0.2015, 0, 0.7751], ["F", "8j", 0.2152, 0.1458, 0.2227]]}}, "notes_on_the_results": {"notes": ["With a gap as narrow as this crystal's, r²SCAN can put the wrong valley lowest, as it does in Ge.", "Through its 6 F, Li shares edges with 12 Ag, and corners with 6 Ag. Through their 6 F, Ag1 and Ag3 each share edges with 2 Li and 10 Ag, and corners with 2 Li and 4 Ag (Ag–F–Ag 161 to 163°). Through its 6 F, Ag2 shares edges with 3 Li and 9 Ag, and corners with 6 Ag (Ag–F–Ag 161 to 163°).", "The AgF in the mixture lies 20 meV per atom below a measured form, which is in space group Fm-3m (COD 9008598).", "The relaxed crystal is itself among the listed phases, one from Alexandria.", "No lower state came from starting with parallel or opposed spins.", "The band gap is indirect, from a point near k = (0.66, 0, −0.31) to Γ. The least direct gap lies at Γ. Here k is in the reciprocal axes of the conventional cell."]}, "run_times": {"relaxation_and_ground_state": ["The learned potential PET-MAD, first guess at the structure, which DFT may not use (12 atoms): 12 s on 4 vCPUs (AMD EPYC).", "r²SCAN single point, 6 runs (12 atoms): from 7 s (96 k-points, light settings) to 19 s (96 k-points, spin-polarised, light settings) on 4 vCPUs, summing to 84 s.", "r²SCAN relaxation (12 atoms, 120 k-points, 5 steps): 8 s on 16 vCPUs (AMD EPYC).", "r²SCAN single point with band energies (12 atoms, 150 k-points, bands at 260 k-points): 9 s on 16 vCPUs (AMD EPYC).", "r²SCAN single point with band energies (12 atoms, 150 k-points, bands at 32 k-points): 21 s on 4 vCPUs (Intel Xeon).", "Together these used 12 vCPU-minutes."]}}